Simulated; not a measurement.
{"formula": "SrO3", "space_group": "Aea2", "property": "lattice thermal conductivity", "of": {"temperature_K": 300}, "method": {"name": "the phonons' Boltzmann equation with three-phonon, four-phonon and isotope scattering, and wave-like tunnelling between branches, on forces from r²SCAN", "program": "The DFT code, and phono3py 4.13, with our own scripts for the force constants, the four-phonon rates and the isotopes' scattering", "known_error": "In our test of r²SCAN near 300 K on 44 crystals that are bonded in three dimensions, it lay typically 13% above single crystals' measured values and 50% above polycrystals', and one in ten was off by a factor of 2. Our first tests had four-phonon rates from the quartic constants alone. With this record's method, on r²SCAN's or r²SCAN+rVV10's forces from the DFT code, 68 crystals' conductivities near 300 K lay a median of 12% above their measured values, and missed them by a factor of 1.3 on average. Most of those have no molecular ion."}, "notes": ["The conductivity is a mean over directions, for the perfect lattice as it is at 0 K, whether or not that survives to this temperature.", "The force constants were fitted to the forces in 178 randomly displaced supercells, with Born charges found by perturbation theory with r²SCAN.", "The strongest bonds set the cubic forces' share, which says little of a loosely held atom.", "The carriers' medians are weighted by the heat that each mode carries, and that of the free path needn't be the product of the other two. These medians follow whichever modes still carry the heat, so more scattering can raise them.", "Branches are counted from the lowest at each wavevector.", "The phonons' mesh has 1,458 wavevectors, and a listed mode's share of the heat is that of all its equivalent wavevectors together. The modes nearest Γ also stand for the longer waves that the mesh misses, so their shares, and those of the lowest frequencies, depend on the mesh. The four-phonon rates are sampled at random, so the lifetime and share of a mode that is scattered mostly that way can be far off.", "Tunnelling between branches is in the conductivity, and is left out of the shares of the heat and of the medians.", "The grains' walls are taken to scatter every phonon. The values by axis within one grain have the bulk crystal's tunnelling.", "An element's sites are numbered in the order in which the structure lists them.", "Wavevectors q are in the reciprocal axes of the conventional cell.", "The remaining notes are on the crystal's structure and ground state.", "The gap in r²SCAN is typically 20 to 30% too narrow, by our tests."], "values": {"conductivity_W_per_m_K": 3.0, "conductivity_by_axis_W_per_m_K": {"a": 3.1, "b": 3.2, "c": 2.5}, "isotopically_pure_conductivity_W_per_m_K": 3.0, "conductivity_in_100_nm_grains_W_per_m_K": 2.4, "conductivity_by_axis_within_one_100_nm_grain_W_per_m_K": {"a": 2.5, "b": 2.7, "c": 2.0}, "frequency_below_which_heat_is_carried_in_100_nm_grains_cm-1": {"50%": 69, "90%": 154}, "percent_of_heat_by_the_lowest_three_branches_in_100_nm_grains": 68, "lattice_thermal_diffusivity_mm2_per_s": 1.3, "isochoric_heat_capacity_MJ_per_m3_K": 2.29, "heat_carriers": {"median_free_path_nm": null, "median_speed_km_per_s": 2.5, "median_lifetime_ps": null, "percent_of_heat_capacity_that_carries_half_the_heat": null}, "frequency_below_which_heat_is_carried_cm-1": {"50%": 62, "90%": 147}, "percent_of_heat_by_frequency_cm-1": {"0 to 20": 10, "20 to 40": 19, "40 to 60": 20, "60 to 80": 18, "80 to 100": 13, "100 to 120": 7, "120 to 140": 3, "140 to 160": 4, "160 to 180": 2, "180 to 200": 0, "over 200": 5}, "percent_of_heat_by_branch": {"1": 21, "2": 30, "3": 23, "4": 9, "5": 4, "6": 1, "7 to 24": 12}, "modes_that_carry_the_most_heat": [{"branch": 2, "at": "q = (0, 0, 1/9)", "equivalent_wavevectors": 2, "frequency_cm-1": 16, "speed_km_per_s": 2.5, "lifetime_ps": null, "percent_of_heat": null}, {"branch": 1, "at": "q = (1/9, 0, 0)", "equivalent_wavevectors": 2, "frequency_cm-1": 17, "speed_km_per_s": 2.6, "lifetime_ps": null, "percent_of_heat": null}, {"branch": 3, "at": "q = (1/9, 1/9, 1/9)", "equivalent_wavevectors": 8, "frequency_cm-1": 54, "speed_km_per_s": 5.0, "lifetime_ps": null, "percent_of_heat": null}, {"branch": 2, "at": "q = (1/9, 1/9, 0)", "equivalent_wavevectors": 4, "frequency_cm-1": 22, "speed_km_per_s": 2.6, "lifetime_ps": null, "percent_of_heat": null}, {"branch": 2, "at": "q = (0, 1/9, 1/9)", "equivalent_wavevectors": 4, "frequency_cm-1": 23, "speed_km_per_s": 2.8, "lifetime_ps": null, "percent_of_heat": null}, {"branch": 3, "at": "q = (1/9, 0, 1/9)", "equivalent_wavevectors": 4, "frequency_cm-1": 41, "speed_km_per_s": 4.5, "lifetime_ps": null, "percent_of_heat": null}, {"branch": 3, "at": "q = (0, 1/9, 1/9)", "equivalent_wavevectors": 4, "frequency_cm-1": 41, "speed_km_per_s": 4.8, "lifetime_ps": null, "percent_of_heat": null}, {"branch": 3, "at": "q = (0, 1/9, 0)", "equivalent_wavevectors": 2, "frequency_cm-1": 29, "speed_km_per_s": 5.0, "lifetime_ps": null, "percent_of_heat": null}], "heat_capacity_weighted_anharmonic_linewidth_percent_of_frequency": 3.5, "cubic_forces_at_classical_thermal_displacements_percent_of_harmonic": 21, "four_phonon_percent_of_heat_carrying_phonons_scattering": 22, "tunnelling_percent_of_conductivity": 7}, "structure": {"cell": {"a": 5.862, "b": 6.533, "c": 5.952}, "sites": [["Sr", "4a", 0, 0, 0], ["O", "4a", 0, 0, 0.4729], ["O", "8b", 0.1199, 0.1432, 0.6168]], "relaxed_in": "r²SCAN", "starting_structure": "a calculated one, made by putting other elements into a structure from the Materials Project or the Crystallography Open Database and relaxing it with the learned potential PET-OMat"}, "ground_state": {"method": "r²SCAN", "program": "dft", "energy_above_hull_meV_per_atom": 71, "magnetic_order": "none"}, "notes_on_the_results": {"notes": ["The isotopes' scattering is by Tamura's formula, with each atom's density of modes from our own sum over 41,666 wavevectors, in place of phono3py's widths.", "The four-phonon rates are our own sum of the golden rule. Beside the quartic constants, their amplitude has the cubic ones in second order, which cancel much of the quartic term where stiff bonds swing.", "Resonances, which the three-phonon rates already count, are subtracted from the four-phonon ones, and a rate that then falls below zero is set to zero.", "In a piezoelectric crystal single modes' lifetimes are sensitive to the dynamical quadrupoles, which are left out. So the listed modes have no lifetimes or shares of the heat, and only the speed is given for the carriers.", "The conductivity would be 29% higher without four-phonon scattering, and 2% lower in the relaxation-time approximation.", "Our own correction for the longest sound waves, which phono3py's mesh samples poorly, gives 9% of the conductivity.", "Tunnelling isn't calculated again for the mean values without four-phonon scattering, with one isotope of each element and in grains, but is held at 0.22 W/(m K).", "By the fitted force constants, the lowest optical mode at Γ is 64 cm⁻¹, with 52% of its kinetic energy on O (32% on O2 and 20% on O1) and 48% on Sr; and the lowest mode of the waves that double the cell, at q = (1/2, 1/2, 1/2), is 48 cm⁻¹, with 80% of its kinetic energy on Sr and 20% on O (18% on O2).", "A separate calculation of its harmonic spectrum, by frozen waves, found no imaginary mode at its own wavevectors."]}, "run_times": {"this_property": ["Drawing of randomly displaced supercells: 1 s on 4 vCPUs (AMD EPYC).", "r²SCAN single point, 182 runs: from 6 s (24 atoms, 2×2×2 k-mesh) to 26 s (40 atoms, 12 k-points) on 4 vCPUs (AMD EPYC), summing to 38 min.", "r²SCAN DFPT permittivity and Born charges with their ground state (8 atoms, 128 k-points, further k-points of its own for the field's response): 19 s on 4 vCPUs (Intel Xeon 6975P-C).", "phono3py and our own script, phonon Boltzmann transport with three-phonon scattering and randomly sampled four-phonon processes, after a fit of force constants to given forces (8 atoms, 1,458 three-phonon q-points): 12 min on 16 vCPUs (AMD EPYC).", "Together these used 5.9 vCPU-hours."]}}